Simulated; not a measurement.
{"formula": "GaIrS3", "space_group": "P2_1/m", "property": "Mössbauer parameters", "of": {"nucleus": "193Ir"}, "method": {"name": "r²SCAN+rVV10", "program": "dft", "known_error": "These runs use's own PAW data, which differ from the ground state's."}, "notes": ["Spin–orbit coupling is left out, which can move the gradients at and beside Ir. In our tests it moved some heavy elements' by next to nothing, and Bi's in Bi₂Se₃ by over half.", "Where the asymmetry is near 1, the signs and Vzz's axis say little.", "The remaining notes are on the crystal's structure and ground state.", "The gap in r²SCAN+rVV10 is typically 20 to 30% too narrow, by our tests."], "structure": {"cell": {"a": 6.079, "b": 3.608, "c": 9.215, "beta": 97.86}, "sites": [["Ga", "2e", 0.0214, 0.25, 0.2552], ["Ir", "2e", 0.4586, 0.25, 0.8302], ["S", "2e", 0.146, 0.25, 0.6498], ["S", "2e", 0.3902, 0.25, 0.2928], ["S", "2e", 0.7091, 0.25, 0.0559]], "relaxed_in": "r²SCAN+rVV10", "starting_structure": "a calculated one from the Alexandria database"}, "values": {"sites": {"Ir": {"isomer_shift_mm_per_s": -0.79, "quadrupole_splitting_mm_per_s": 1.95, "Vzz_1e21_V_per_m2": 11.1, "asymmetry": 0.95, "Vzz_axis": "at 24° to its shortest bond (to S)"}}}, "ground_state": {"method": "r²SCAN+rVV10", "program": "dft", "energy_above_hull_meV_per_atom": 90, "magnetic_order": "none"}, "notes_on_the_results": {"notes": ["The parameters are for atoms at rest. Velocities are for the γ ray of 73 keV. The splitting has the sign of eQVzz, for the ground level's tabulated quadrupole moment Q of +751 mb (Stone, IAEA, INDC(NDS)-0833, 2021).", "By Löwdin's projections in the DFT code, Ir's d orbitals hold 7.84 electrons, and dxy + dx²−y² − (dxz + dyz)/2 − dz² is +0.01, with z along the axis of Vzz. These counts move charge from anions to cations, so they compare only between sites with like neighbours, and to about 0.03 electron. A positive imbalance makes Vzz more positive, but uneven p orbitals, which aren't counted, often outweigh it.", "The isomer shift is against Ir metal, from the density at the nucleus by a straight line that is fitted to the measured shifts of 7 sites. So few sites make the known error itself unsure, and five of them are complex ions, which we calculated in salts of our own choice."]}, "run_times": {"this_property": ["r²SCAN+rVV10 single point with electric field gradients (10 atoms, 192 k-points): 26 s on 4 vCPUs (Intel Xeon).", "r²SCAN+rVV10 single point (10 atoms, 192 k-points): 27 s on 4 vCPUs (AMD EPYC).", "Together these used 3.5 vCPU-minutes."]}}